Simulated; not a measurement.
{"formula": "AuInAs2", "space_group": "P2/m", "property": "optical response and colour of a metal", "method": {"name": "r²SCAN", "program": "dft", "known_error": "In our tests on 21 metals, its reflectance near 633 nm missed the measured one by 4 percentage points in the median, but by 19 to 28 in copper, TiN and AuAl₂, and in an earlier test by 38 in VN."}, "notes": ["The spectrum is that of independent particles, without local fields or spin–orbit coupling. The free electrons' damping isn't calculated, but taken as 0.1 eV. The transitions between bands are smeared by 0.1 eV, and their lifetimes, which would smooth peaks and dips, are left out.", "A reflectance is a flat surface's at normal incidence, and the colour is that of its mirror reflection in daylight. They and ε are means over polarisations. The film is free-standing and has that mean ε, and the sunlight is AM1.5G. The sphere is far smaller than the wavelength, and a value for a range is a mean over photon energy.", "r²SCAN puts the filled d bands of Au too high, so any transitions from them begin too low, in a true metal by some tenths of an eV.", "The lowest plasmon is taken as the first energy at which ε₁ rises through zero with an ε₂ under 2, or under 5 if that zero is sharp. The strongest peak of energy loss can lie far higher. Over 8 eV ε₁ often grazes zero, so the plasmon can be many eV wide, and another zero could have counted. Its energy hasn't been tested against measurement."], "values": {"unscreened_plasma_energy_of_free_electrons_eV": 5.71, "least_unscreened_plasma_energy_over_polarisations_eV": 3.99, "polarisation_of_plasmon_and_onset": "in the direction in which the crystal conducts best", "lowest_plasmon_eV": 15.02, "interband_onset_eV": null, "reflectance_percent": {"450 nm": 62, "550 nm": 66, "633 nm": 64, "650 nm": 63}, "permittivity_at_633_nm": {"ε1": -7.4, "ε2": 25}, "interband_ε2": {"0.5 eV": 49, "0.75 eV": 50, "1 eV": 42, "1.25 eV": 34, "1.5 eV": 27, "2 eV": 25, "3 eV": 14, "5 eV": 4.9}, "plasmonic_quality_−ε1/ε2_at_633_nm": 0.29, "colour_CIELAB": {"L*": 84, "a*": -1, "b*": 2, "C*": 2}, "sunlight_absorbed_by_an_opaque_piece_percent": 34, "daylight_through_a_10_nm_film_percent": 19, "width_of_hyperbolic_range_eV": 0.0, "absorption_of_a_small_sphere_in_water_um2_per_um3": {"400 to 700 nm": 12, "700 to 1350 nm": 4.1}, "mean_interband_ε2_from_800_to_2500_nm": 40}, "structure": {"cell": {"a": 4.654, "b": 3.933, "c": 5.102, "beta": 106.16}, "sites": [["Au", "1a", 0, 0, 0], ["In", "1g", 0.5, 0, 0.5], ["As", "2n", 0.2629, 0.5, 0.8226]], "relaxed_in": "r²SCAN", "starting_structure": "a calculated one from the Alexandria database"}, "ground_state": {"method": "r²SCAN", "program": "dft", "energy_above_hull_meV_per_atom": 132, "magnetic_order": "none"}, "notes_on_the_results": {"notes": ["The free electrons' plasma energy is 5.71 eV (6.7 along b, 6.1 at 25° from a and 4.0 at 42° from c). The plasmon is given for light polarised in the direction in which the crystal conducts best. With the transitions between bands, the lowest plasmon lies at 15.02 eV, where that polarisation's ε₁ rises through zero and ε₂, with the free electrons' part, is 0.75.", "For light polarised in the direction in which the crystal conducts best, the ε₂ of the transitions between bands is already over 1 at 0.3 eV, the lowest energy that is looked at, so no onset is given. A clear window, in which it stays under 1 just above the plasmon, is looked for only where the plasmon lies under 5 eV.", "At 633 nm, by axis, ε is −21 + 28i along b, −13 + 28i at 28° from a and 12 + 21i at 44° from c. Depending on the polarisation, the reflectance runs from 49 to 74%, a contrast of 25 points.", "The absorption of a small sphere of it in water has no strong, clear peak between 0.5 and 5 eV, but rises to 105 μm² per μm³ by 5 eV. The sphere's plasmon needs ε₁ near −3.5 and a small ε₂.", "From 0.93 eV to 3.45 eV, ε₁ is negative for one polarisation and positive for another. But to count as hyperbolic it has to be larger in size than ε₂ in both, and no such range is 0.05 eV wide. Within that stretch it comes nearest at 1.89 eV, where ε is −20 + 30i along b and 13 + 19i at 43° from c.", "The remaining notes are on the crystal's structure and ground state.", "Another structure of this formula, one from Alexandria in space group C2/m, lies 78 meV per atom below the crystal."]}, "run_times": {"this_property": ["r²SCAN single point with independent-particle optics (4 atoms, 648 k-points, 58 bands, k·p interpolation between the k-points): 90 s on 4 vCPUs (Intel Xeon)."]}}